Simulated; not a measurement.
{"formula": "Nb3GaC", "space_group": "Cmcm", "property": "relaxed structure and formation energy", "method": {"name": "r²SCAN", "program": "dft", "known_error": "On alloys and other crystals with few anions or none in our tests, it missed measured formation enthalpies by 0.05 eV per atom and volumes by 1.5% on average. Its competing phases and elements may have used one too. Put on one zero, their energies agreed within 0.13 meV per atom in nine of ten, but about one magnetic run in fifty ended in another state."}, "notes": ["A learned potential took the relaxation's first steps, and DFT finished it. No distortion of lower symmetry was looked for, except any that an order of spins or orbitals brings, so the crystal may be unstable against one.", "The hull is built from a list of measured and predicted phases of these elements, in the same method. Most of those were relaxed by a learned potential and then loosely by DFT, which in a few left the potential's cell as it was.", "In our tests the cohesive energies of 22 transition metals missed by 0.4 eV per atom on average, and a compound carries its elements' errors in proportion.", "The states at the Fermi level are averaged over about 0.1 eV.", "A label such as Nb1 counts that element's sites, in the structure's order.", "The formation energy is relative to bcc Nb, α-Ga and graphite.", "Our list of phases has no other structure of this formula, so none was compared."], "structure": {"cell": {"a": 3.293, "b": 10.716, "c": 8.425}, "sites": [["Nb", "4c", 0, 0.0502, 0.25], ["Nb", "8f", 0, 0.3684, 0.0515], ["Ga", "4c", 0, 0.7444, 0.25], ["C", "4a", 0, 0, 0]], "relaxed_in": "r²SCAN", "before_relaxation": {"source": "a calculated one from the Open Quantum Materials Database", "space_group": "Cmcm", "cell": {"a": 3.292, "b": 10.822, "c": 8.481}, "sites": [["Nb", "4c", 0, 0.0491, 0.25], ["Nb", "8f", 0, 0.3687, 0.0498], ["Ga", "4c", 0, 0.7442, 0.25], ["C", "4a", 0, 0, 0]]}}, "values": {"formation_energy_eV_per_atom": -0.582, "energy_above_hull_meV_per_atom": 0, "cohesive_energy_eV_per_atom": 6.53, "band_gap_eV": 0.0, "states_at_fermi_level_per_eV_per_atom": 0.46, "unenhanced_sommerfeld_coefficient_mJ_per_K2_per_mol_of_atoms": 1.07, "density_g_per_cm3": 8.05, "volume_Å3_per_atom": 14.87, "magnetic_order": "none", "dimensions_of_bonding": 3, "is_polar": false, "nearest_neighbours_Å": {"Nb–C": 2.17, "Nb–Ga": 2.65}, "neighbours": {"Nb1": "2 C at 2.17 Å (151° apart), 3 Ga (2 at 2.65 and 1 at 3.28 Å) and 10 Nb (4 at 3.05, 4 at 3.15 and 2 at 3.29 Å)", "Nb2": "2 C at 2.21 Å (96° apart), 3 Ga (2 at 2.70 and 1 at 2.81 Å) and 10 Nb at 2.95 to 3.34 Å", "Ga": "9 Nb (8 at 2.65 to 2.81 and 1 at 3.28 Å) and 2 Ga at 3.29 Å", "C": "6 Nb (2 at 2.17 and 4 at 2.21 Å) [CNb₆ octahedron, angles 84 to 96°]"}, "lowest_mixture_of_other_formulas": [{"formula": "Nb10Ga6C", "space_group": "P-31m", "share_of_atoms": 0.567, "formation_energy_eV_per_atom": -0.494, "structure_is_by_analogy": true}, {"formula": "Nb2C", "space_group": "Pnma", "share_of_atoms": 0.25, "formation_energy_eV_per_atom": -0.591, "structure_is_from": "the Materials Project"}, {"formula": "Nb6C5", "space_group": "C2/m", "share_of_atoms": 0.183, "formation_energy_eV_per_atom": -0.699, "structure_is_from": "the Materials Project"}], "energy_above_that_mixture_meV_per_atom": -26}, "notes_on_the_results": {"notes": ["The relaxed crystal is itself among the listed phases, one from OQMD.", "No lower state came from starting with parallel spins."]}, "run_times": {"relaxation_and_ground_state": ["The learned potential PET-MAD, first guess at the structure, which DFT may not use (10 atoms): 14 s on 4 vCPUs (AMD EPYC).", "r²SCAN single point, 5 runs (10 atoms): from 10 s (288 k-points, spin-polarised, light settings) to 28 s (600 k-points) on 4 vCPUs, summing to 71 s.", "r²SCAN relaxation (10 atoms, 288 k-points, 7 steps): 20 s on 4 vCPUs (AMD EPYC 9R45).", "r²SCAN single point with band energies (10 atoms, 288 k-points, bands at 274 k-points): 27 s on 4 vCPUs (Intel Xeon Platinum 8488C).", "Together these used 8.8 vCPU-minutes."]}}